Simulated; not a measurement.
{"formula": "Mn3Ni5", "space_group": "Cmmm", "property": "Bader charges", "method": {"name": "r²SCAN, with Bader's analysis of the density", "program": "our DFT code", "known_error": "In our tests on over 100 crystals, our DFT code's and VASP's mean charges of an element differed by 0.01 e in the median, and by about 0.3 e at most, in perchlorates, where our DFT code's match a calculation with all the electrons."}, "notes": ["Sites are numbered by element in the order of the structure's list, and are given only where an element's atoms differ by 0.05 e or more.", "A Bader charge is not an oxidation state: in a salt it's usually smaller, and in an alloy it also counts how the atoms share the space.", "Our own script averages the atoms' charges, and gives any maximum of the density on a bond between two like atoms of a non-metal or metalloid to those atoms.", "Electrons between the atoms, as in an electride, count as an atom's unless the density has a maximum there.", "The remaining notes are on the crystal's structure and ground state.", "r²SCAN can give a metal moments that are too large, or that the real one lacks, and can choose the wrong order.", "r²SCAN's large moments on Mn made several metals' volumes over 5% too large in our tests."], "values": {"mean_charges_e": {"Mn": 0.56, "Ni": -0.34}, "charges_of_unlike_sites_e": {"Mn1": 0.51, "Mn2": 0.59, "Ni1": -0.21, "Ni2": -0.36, "Ni3": -0.37}, "mean_basin_volumes_Å3": {"Mn": 10.6, "Ni": 12.0}}, "structure": {"cell": {"a": 7.121, "b": 7.219, "c": 3.577}, "sites": [["Mn", "2a", 0, 0, 0], ["Mn", "4j", 0, 0.2573, 0.5], ["Ni", "2b", 0.5, 0, 0], ["Ni", "4e", 0.25, 0.25, 0], ["Ni", "4h", 0.2513, 0, 0.5]], "relaxed_in": "r²SCAN", "starting_structure": "a calculated one from the Alexandria database"}, "ground_state": {"method": "r²SCAN", "program": "our DFT code", "energy_above_hull_meV_per_atom": 29, "magnetic_order": "ferrimagnetic"}, "run_times": {"this_property": ["Our DFT code, r²SCAN single point with Bader charges (8 atoms, 1,008 k-points, spin-polarised): 38 s on 16 vCPUs (AMD EPYC)."]}}